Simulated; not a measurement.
{"formula": "Mg2NF", "space_group": "I4_1/amd", "property": "electric field gradients and quadrupole couplings", "method": {"name": "r²SCAN", "program": "dft", "known_error": "In our tests on 74 crystals, 83 quadrupole couplings of various elements lay typically 10% from the measured ones, and within 25% four times in five, though small ones can be far off."}, "notes": ["The gradients are for atoms at rest. Vzz is the tensor's principal value of largest size. A coupling is the size of eQVzz/h, for the isotope's tabulated quadrupole moment Q (Stone, IAEA, INDC(NDS)-0833, 2021).", "The remaining notes are on the crystal's structure and ground state.", "The gap in r²SCAN is typically 20 to 30% too narrow, by our tests."], "values": {"sites": {"Mg": {"Vzz_1e21_V_per_m2": -3.45, "asymmetry": 0.65, "isotope": "25Mg", "quadrupole_coupling_size_MHz": 16.6, "highest_NQR_line_MHz": 4.65}, "N": {"Vzz_1e21_V_per_m2": -0.023, "asymmetry": 0.0, "Vzz_axis": "along c (towards a neighbouring Mg)", "isotope": "14N", "quadrupole_coupling_size_MHz": 0.011, "highest_NQR_line_MHz": 0.009}, "F": {"Vzz_1e21_V_per_m2": -1.52, "asymmetry": 0.0}}}, "structure": {"origin_choice": 2, "cell": {"a": 4.173, "c": 10.052}, "sites": [["Mg", "8e", 0, 0.25, 0.0874], ["N", "4a", 0, 0.75, 0.125], ["F", "4b", 0, 0.25, 0.375]], "relaxed_in": "r²SCAN", "starting_structure": "a calculated one from the Materials Project"}, "ground_state": {"method": "r²SCAN", "program": "dft", "energy_above_hull_meV_per_atom": 4, "magnetic_order": "none"}, "notes_on_the_results": {"notes": ["By Löwdin's projections, N's p orbital along the axis of Vzz holds 1.72 electrons, and the two across it 1.71 each on average. These counts move charge from anions to cations, so they compare only between sites with like neighbours, and to about 0.03 electron. So small an imbalance says little about the gradient."]}, "run_times": {"this_property": ["r²SCAN single point with electric field gradients (8 atoms, 512 k-points): 5 s on 4 vCPUs (AMD EPYC).", "r²SCAN single point (8 atoms, 512 k-points): 4 s on 4 vCPUs (AMD EPYC).", "Together these used 36 vCPU-seconds."]}}